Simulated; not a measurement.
{"formula": "IrTe2", "space_group": "P-3m1", "property": "orbital make-up of the electronic states", "method": {"name": "r²SCAN+rVV10, with Löwdin's projections of the states", "program": "our DFT code", "known_error": "In our tests on 61 crystals, our DFT code and VASP agreed within 0.05 eV on a centre and 1 point on a share nine times in ten, but another choice of orbitals often changes a share by 10 to 60% of itself, and typically moves a centre by 0.1 eV, or by 0.3 for an early metal's d and 0.7 for a metal's p."}, "notes": ["Our DFT code projects the states on free atoms' orbitals, made orthogonal by Löwdin's method, and our own script averages over energy, so counts and shares are approximate.", "A shell's centre is the mean energy of the middle 80% of its filled states, over all its element's atoms, and its marks are the means around their 10% and 90% points. Its count includes its share of the bonds, so a formally empty shell has one too.", "Energies are from the Fermi level, and states are counted down to −12 eV, or −17 for Te 5s and Te 5p. A shell may have gaps between its marks, so its centre is a mean and needn't be a level. Weight in a distant band can pull a mark far out, and the centre too.", "Densities of states are of both spins, and are converged to about 5%, except beside narrow peaks and in dips. Those at the Fermi level are averaged over about 0.1 eV, so beside a steep edge they take in its tail.", "The rest of the states lies in shells that aren't named, such as most elements' outer s, or in no orbital, as between the atoms. Most metals' empty p shells aren't projected on, so their neighbours' counts and shares take in part of that weight.", "These states are calculated without spin–orbit coupling, which would split Ir 5d and Te 5p.", "The remaining notes are on the crystal's structure and ground state.", "A real form can lie above another if it is made at high pressure or temperature. DFT can also misrank two forms, as r²SCAN puts rutile above anatase, and hcp Co above bcc."], "values": {"filled_shells": {"Ir 5d": {"electrons_per_atom": 8.1, "centre_eV": -2.7, "lower_mark_eV": -5.1, "upper_mark_eV": -0.9}, "Te 5s": {"electrons_per_atom": 1.8, "centre_eV": -11.57, "lower_mark_eV": -12.9, "upper_mark_eV": -7.0}, "Te 5p": {"electrons_per_atom": 4.0, "centre_eV": -3.44, "lower_mark_eV": -5.9, "upper_mark_eV": -0.6}}, "states_at_the_fermi_level_per_eV_per_atom": 0.57, "mean_states_per_eV_per_atom_in_ranges_from_the_fermi_level": {"−1.5 to 0 eV": 0.85, "−0.3 to 0 eV": 0.67, "0 to 0.3 eV": 0.45, "0 to 1.5 eV": 0.22}, "shares_at_the_fermi_level_percent": {"Te 5p": 68, "Ir 5d": 26, "Te 5s": 2, "the rest": 4}, "states_at_the_fermi_level_per_eV_per_atom_of_its_element": {"Ir 5d": 0.45, "Te 5s": 0.013, "Te 5p": 0.58}}, "structure": {"cell": {"a": 3.942, "c": 5.427}, "sites": [["Ir", "1a", 0, 0, 0], ["Te", "2d", "1/3", "2/3", 0.2519]], "relaxed_in": "r²SCAN+rVV10", "starting_structure": "a calculated one from the Materials Project"}, "ground_state": {"method": "r²SCAN+rVV10", "program": "our DFT code", "energy_above_hull_meV_per_atom": 37, "magnetic_order": "none"}, "notes_on_the_results": {"notes": ["Within 1.5 eV of the Fermi level the density of states, per eV and atom and averaged over about 0.1 eV, is highest (0.99) at −1.25 eV. Within 1.5 eV of the Fermi level it is lowest (0.055) at +1.45 eV.", "The remaining notes are on the crystal's structure and ground state.", "The crystal lies 37 meV per atom above another structure of this formula, one from the Materials Project in space group C2/m."]}, "run_times": {"this_property": ["Our DFT code, r²SCAN+rVV10 single point with density of states (3 atoms, 700 k-points, 4,332-point k-mesh for the density of states): 12 s on 4 vCPUs (AMD EPYC)."]}}